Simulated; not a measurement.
{"formula": "C16H36Ag2N4O5", "space_group": "C2", "property": "band gap under pressure", "method": {"name": "r²SCAN+rVV10, from cells of slightly less and more volume with the shape and atoms relaxed, at 0 K", "program": "dft", "known_error": "In our tests of r²SCAN on nine mostly stiff crystals without moments, the gap's dE/d ln V was on average 1.0 eV from the measured one and its dE/dP 7 meV per GPa, though a soft crystal's error per GPa can be many times that."}, "notes": ["Its molecules, chains or layers are only weakly bound to one another, so the modulus, and any slope per GPa, is rough.", "The remaining notes are on the crystal's structure and ground state.", "r²SCAN+rVV10 puts Cu's and Ag's filled d levels too high, so such a compound's gap is typically 0.6 to 1.1 eV too narrow, and can close."], "caution": "Some of these results are doubtful; see the notes after them.", "values": {"gap_slope_with_pressure_meV_per_GPa": 67.7, "gap_slope_with_log_volume_eV": -0.86, "least_direct_gap_slope_with_log_volume_eV": null, "hydrostatic_bulk_modulus_GPa": 12.7}, "structure": {"cell": {"a": 19.713, "b": 5.146, "c": 13.553, "beta": 128.69}, "sites": [["Ag", "4c", 0.1675, -0.0044, 0.0795], ["C", "4c", 0.0065, 0.5055, 0.272], ["C", "4c", 0.0358, 0.2846, 0.8228], ["C", "4c", 0.1046, 0.0116, 0.5427], ["C", "4c", 0.1433, 0.1462, 0.6682], ["C", "4c", 0.172, 0.9889, 0.5221], ["C", "4c", 0.2087, 0.4789, 0.2439], ["C", "4c", 0.2246, 0.0069, 0.778], ["C", "4c", 0.2479, 0.3439, 0.3687], ["O", "2a", 0, 0.7914, 0], ["O", "4c", 0.0122, 0.1321, 0.1726], ["O", "4c", 0.1179, 0.271, 0.8951], ["N", "4c", 0.1321, 0.3356, 0.1389], ["N", "4c", 0.2369, 0.6447, 0.102], ["H", "4c", -0.0092, 0.6767, 0.7735], ["H", "4c", 0.0034, 0.9075, 0.0603], ["H", "4c", 0.0321, 0.5589, 0.6986], ["H", "4c", 0.0476, 0.1185, 0.465], ["H", "4c", 0.0727, 0.4562, 0.354], ["H", "4c", 0.0817, 0.8169, 0.5426], ["H", "4c", 0.0922, 0.4603, 0.0655], ["H", "4c", 0.0966, 0.1554, 0.6863], ["H", "4c", 0.096, 0.2746, 0.1655], ["H", "4c", 0.1443, 0.8962, 0.4315], ["H", "4c", 0.1605, 0.3477, 0.6655], ["H", "4c", 0.1892, 0.6775, 0.2479], ["H", "4c", 0.1916, 0.185, 0.5175], ["H", "4c", 0.1952, 0.5243, 0.0269], ["H", "4c", 0.1983, 0.331, 0.3811], ["H", "4c", 0.2062, 0.8081, 0.7842], ["H", "4c", 0.214, 0.1913, 0.9014], ["H", "4c", 0.2352, 0.6432, 0.6359]], "relaxed_in": "r²SCAN+rVV10", "starting_structure": "a measured one from the Crystallography Open Database"}, "ground_state": {"method": "r²SCAN+rVV10", "program": "dft", "energy_above_hull_meV_per_atom": 95, "band_gap_eV": 4.17, "magnetic_order": "none"}, "notes_on_the_results": {"notes": ["With 2% less and more volume (steps of 0.02 in ln V), and the shape and atoms relaxed, the pressure changes by +0.28 and −0.23 GPa, which is a bulk modulus of 12.7 GPa. Each 1% of volume changes a by 0.09%, b by 0.38% and c by 0.48%, and the angles too.", "The r²SCAN+rVV10 gap changes by +15 meV when squeezed and by −19 meV when stretched, so dE/d ln V is −0.86 eV and dE/dP is 67.7 meV per GPa.", "The least direct gap changes by +4 meV when squeezed and by −12 meV when stretched. Those make no single slope. The squeezed side alone gives a dE/d ln V of −0.18 eV and the stretched side −0.58, and neither counts as a result.", "A slope of under 1 eV in the volume is within the method's error, so even its sign is unsure."]}, "run_times": {"this_property": ["r²SCAN+rVV10 relaxation in a fixed cell, 9 runs (63 atoms, 81 k-points): from 49 s (1 step) to 3.8 min (8 steps) on 16 vCPUs (Intel Xeon), summing to 20 min.", "r²SCAN+rVV10 single point with band energies, 3 runs (63 atoms, 24 k-points, bands at 39 k-points): 38 to 46 s each on 16 vCPUs (Intel Xeon), summing to 2.0 min.", "Together these used 5.8 vCPU-hours."]}}